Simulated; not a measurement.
{"step": "Si–H–Si → Si–Si + H on a nearby anion, in a cell of charge +1", "site": "a vacancy of O", "place": "1.3 Å into the Si from interface 2, Si(001) under Si₄O₅N₂", "stack": "Si₄O₅N₂ on Si(001)", "series": ["the reactions of one O vacancy (at O121, a vacancy of O) in a stack of Si₄O₅N₂ on Si(001), by the reagent"], "model": "The clean cell has 236 atoms and is 11.5 × 11.5 Å in the plane. It repeats 18 Å of Si and 11 Å of amorphous Si₄O₅N₂, with no vacuum. In the plane the Si has r²SCAN's lattice constant (a = 5.444 Å). The film is one small, fully bonded network of about 2.4 g/cm³, which stands in for the glass. The channel's atoms with one, two and three bonds to O or N number 4, 4 and 1 at interface 1, and 4, 5 and 3 at interface 2. The cell is one of 48 networks that were annealed by switching bonds under a model of springs, with six H atoms on chosen sorts of site. The learned potential PET-MAD relaxed the lowest, and r²SCAN chose among eight for a low energy, a clean gap, a small field in the channel and a usual density. The cell was aged until 47 anneals and pushes with PET-MAD proposed nothing that r²SCAN put 0.01 eV lower. r²SCAN then relaxed its atoms and its period. A real interface has many local structures, and this is only one.", "method": "Plane-wave PAW DFT in our DFT code, with waves that fade out about a cutoff of 510 eV and end at 561, the one k-point (¼, ¼, ¼) and 0.01 eV of Gaussian smearing. A model of springs sketched routes for this step, with its possible partners and the sides from which they meet. A learned potential followed those, and proposed 3 routes. The meta-GGA r²SCAN took a single point at each one's top, and relaxed the ends of each, with all atoms free in a fixed lattice. It ran a climbing-image nudged elastic band of five inner images on 2 of them, and the one with about the lowest top is given, with a preference for the named bonds and for low ends. The screened hybrid HSE06 then relaxed that route's ends and band again. The values in the double range-separated hybrid HISS are single points on HSE06's structures. A charge's periodic images are removed by this study's own solution of Komsa and Pasquarello's model for layered dielectrics. A band edge is the bulk's in the same functional, lined up by the potential in its layer. Every functional's start, top and end were solved with a search for lower electronic states. This is one step at one site of one model, and another mechanism can be lower. The energies have no vibrations, tunnelling or temperature.", "known_errors": "Against 10 measured activation energies of H₂'s reaction with dangling bonds and of the H's loss, with zero-point terms, HSE06 was 0.35 eV off on average (16% of their size). That missed our marks, but beat predicting no change between like cases. The others' mean misses were: HISS 0.36 eV (17%), r²SCAN 0.39 eV (18%). At the Si and Ge of a channel, its barriers counted from H₂ in the gas were on average 0.33 eV too low (21%), and its energies to free an H atom 0.48 eV too high (18%). Some of the measured barriers count from H₂ dissolved in the oxide, which could move that first error by 0.1 eV (6%) either way. Those are all in Si, SiGe, SiC or SiO₂, and no other material's, passivant's or step's energy was checked. In 162 cases drawn at random, a wider search from another seed found a top over 0.1 eV lower in r²SCAN for 11, by up to 1.05 eV (65% of its barrier). In 124 cases, VASP's r²SCAN barrier on the same structures differed by 0.01 eV on average (0.9%).", "notes": ["In r²SCAN another route's end, with the products placed otherwise, lies 0.16 eV under this one's, so the barrier from there is that much higher."], "conventions": "The reaction energy is the end's less the start's. Each is this route's own local minimum, with the reactants or the products side by side, and their lowest form can lie well under it. Atoms keep their numbers in the clean stack, but for added ones and the site's own H, which follow those, and z runs across the layers. Each near atom is given in one periodic image, so a bond may cross the cell's edge. An IAO charge is an atom's charge in our DFT code's intrinsic atomic orbitals. This thin cell's gap is wider than the bulk's, so it can hold a carrier on atoms that it would leave in a thick layer.", "bonds_in_HSE06": {"broken": ["Si3–H237", "Si14–H237"], "formed": ["Si3–Si14", "O221–H237", "O232–H237"]}, "barrier_eV": {"HSE06": 1.39, "HISS": 1.56, "r²SCAN": 1.4}, "reverse_barrier_eV": {"HSE06": 0.84, "HISS": 0.92, "r²SCAN": 0.71}, "reaction_energy_eV": {"HSE06": 0.56, "HISS": 0.64, "r²SCAN": 0.69}, "agreement_of_the_functionals": {"spread_of_the_barrier": "0.17 eV, or 12% of HSE06's barrier", "all_give_the_reaction_energy_one_sign": true}, "paths": {"HSE06": {"distance_along_it_angstrom": [0.0, 0.74, 1.5, 2.02, 2.61, 3.16, 3.73], "uncorrected_energy_eV": [0.0, 0.27, 1.37, 0.91, 0.86, 0.73, 0.52], "lengths_angstrom": {"Si3–Si14": [2.91, 2.74, 2.54, 2.45, 2.42, 2.39, 2.37], "Si3–H237": [1.61, 1.68, 2.0, 2.36, 2.4, 2.37, 2.43], "Si14–H237": [1.74, 1.71, 2.12, 2.54, 2.81, 3.21, 3.64], "O221–H237": [2.69, 2.19, 1.33, 1.0, 0.98, 0.99, 1.06], "O232–H237": [2.68, 2.58, 2.47, 2.47, 2.21, 1.73, 1.38]}}, "r²SCAN": {"distance_along_it_angstrom": [0.0, 0.72, 1.51, 2.08, 2.55, 3.22, 3.7], "uncorrected_energy_eV": [0.0, 0.26, 1.38, 1.01, 0.99, 0.81, 0.65], "lengths_angstrom": {"Si3–Si14": [2.93, 2.76, 2.54, 2.45, 2.42, 2.38, 2.38], "Si3–H237": [1.6, 1.66, 1.99, 2.37, 2.38, 2.38, 2.41], "Si14–H237": [1.76, 1.72, 2.16, 2.59, 2.79, 3.3, 3.64], "O221–H237": [2.69, 2.2, 1.32, 1.0, 0.99, 1.0, 1.08], "O232–H237": [2.7, 2.6, 2.47, 2.44, 2.21, 1.64, 1.35]}}}, "hydrogen's_vibrations_in_r²SCAN": {"moving_atoms_with_all_others_held": ["H237"], "harmonic_modes_per_cm": {"start": [732, 1000, 1625], "top": ["1294i", 912, 1174], "end": [1198, 1375, 1731]}, "zero_point_energy_to_add_eV": {"barrier": {"H": -0.079, "D": -0.056}, "reverse_barrier": {"H": -0.138, "D": -0.097}, "reaction_energy": {"H": 0.059, "D": 0.042}}}, "rates": {"about": "Estimates as (kT/h) exp(−barrier/kT), with any zero-point term above, and with no entropy or tunnelling. They are for atoms that already lie as at that end, so the supply of a reactant isn't in them. A barrier under 0.15 eV has none, nor has a path with no top between its ends, or an end that is held or that lies over a dip. The isotope ratio is from the harmonic partition functions of the modes above. An error of 0.1 eV is a factor of 18 at 125 °C, and of 6 at 400 °C.", "forward at 125 °C": {"log10_per_second": {"HSE06": -3.7, "HISS": -5.8, "r²SCAN": -3.8}, "spread_in_decades": 2.1, "rate_over_that_with_D_for_every_moving_H": 2.1}, "forward at 400 °C": {"log10_per_second": {"HSE06": 3.3, "HISS": 2.1, "r²SCAN": 3.3}, "spread_in_decades": 1.2, "rate_over_that_with_D_for_every_moving_H": 1.7}, "reverse at 125 °C": {"log10_per_second": {"HSE06": 4.0, "HISS": 3.0, "r²SCAN": 5.7}, "spread_in_decades": 2.7, "rate_over_that_with_D_for_every_moving_H": 3.1}, "reverse at 400 °C": {"log10_per_second": {"HSE06": 7.9, "HISS": 7.3, "r²SCAN": 8.9}, "spread_in_decades": 1.6, "rate_over_that_with_D_for_every_moving_H": 2.0}}, "electrons_in_HSE06": {"gap of Si, eV": 1.13, "start": {"iao_charges": {"H237": -0.13, "Si3": 1.18, "Si14": 0.21, "O221": -0.91}, "localised orbitals over the valence edge of Si": [{"eV": 1.02, "spin": "both", "filling": 0.0, "largest_shares": {"Si14": 0.18, "H237": 0.09, "Si3": 0.07, "Si34": 0.04}}]}, "top": {"iao_charges": {"H237": 0.21, "Si3": 1.01, "Si14": 0.0, "O221": -0.79}}, "end": {"iao_charges": {"H237": 0.38, "Si3": 0.92, "Si14": -0.06, "O221": -0.77}}}, "ends_in_HSE06": {"start": [{"atom": "H237", "bonds_angstrom": {"Si3": 1.61, "Si14": 1.737}, "bond_angles_degrees": [120.7]}, {"atom": "Si3", "bonds_angstrom": {"O232": 1.597, "H237": 1.61, "O120": 1.62, "Si2": 2.331}, "bond_angles_degrees": [91.8, 105.5, 109.6, 111.7, 113.6, 123.6]}, {"atom": "Si14", "bonds_angstrom": {"H237": 1.737, "Si6": 2.337, "Si23": 2.343, "Si26": 2.37}, "bond_angles_degrees": [79.8, 103.8, 109.7, 110.0, 124.1, 125.5]}, {"atom": "O221", "bonds_angstrom": {"Si162": 1.635, "Si153": 1.649}, "bond_angles_degrees": [136.7]}], "end": [{"atom": "H237", "bonds_angstrom": {"O221": 1.06, "O232": 1.376}, "bond_angles_degrees": [174.1]}, {"atom": "Si3", "bonds_angstrom": {"O120": 1.624, "O232": 1.717, "Si2": 2.357, "Si14": 2.373}, "bond_angles_degrees": [85.6, 98.4, 105.2, 112.1, 123.3, 132.1]}, {"atom": "Si14", "bonds_angstrom": {"Si6": 2.311, "Si23": 2.369, "Si3": 2.373, "Si26": 2.399}, "bond_angles_degrees": [89.8, 102.9, 106.0, 114.2, 118.5, 118.9]}, {"atom": "O221", "bonds_angstrom": {"H237": 1.06, "Si162": 1.749, "Si153": 1.759}, "bond_angles_degrees": [106.1, 109.0, 137.9]}]}, "near_atoms_in_HSE06_angstrom": {"start": {"H237": [-0.89, -0.18, 0.72], "O221": [0.81, 0.28, -1.32], "Si3": [-1.49, 1.31, 0.71], "Si14": [-0.5, -0.98, 2.21], "O232": [-1.14, 2.14, -0.61], "Si162": [2.16, 1.08, -0.88], "Si153": [0.27, -0.54, -2.64], "O120": [-0.41, 1.8, 1.83], "N130": [-0.37, -2.02, -2.05], "Si6": [-0.82, -2.84, 0.83], "O193": [1.98, -2.31, -0.37], "Si156": [0.61, -2.95, -0.93], "O217": [-0.86, 0.34, -3.42], "O234": [1.95, 2.66, -1.28], "N142": [-2.27, -2.59, -0.11], "Si26": [1.45, -0.6, 3.5], "N123": [3.39, 0.46, -1.9], "Si184": [-1.03, 3.37, -1.65], "N145": [1.64, -0.73, -3.64], "Si2": [-3.79, 1.33, 1.06], "Si23": [-2.4, -0.64, 3.54], "N141": [-0.1, 2.91, -3.0], "Si12": [-0.45, 3.41, 2.31], "H122": [-4.19, 1.55, -0.34], "Si158": [1.58, 3.13, -2.8], "Si151": [2.92, 0.4, -3.53]}, "top, those over 0.1 Å from the start": {"H237": [0.0, 0.0, 0.0], "O221": [0.76, 0.18, -1.08], "Si3": [-1.37, 1.25, 0.75], "Si14": [-0.43, -0.81, 1.92], "Si162": [2.18, 1.1, -0.78], "O120": [-0.34, 1.89, 1.82], "O217": [-0.86, 0.37, -3.3], "N145": [1.62, -0.72, -3.53], "Si23": [-2.3, -0.62, 3.43]}, "end, those over 0.1 Å from the start": {"H237": [0.0, 0.99, -1.12], "O221": [0.79, 0.34, -1.41], "Si3": [-1.36, 1.15, 0.89], "Si14": [-0.55, -0.78, 2.01], "O232": [-0.96, 1.85, -0.63], "Si162": [2.26, 1.1, -0.85], "Si153": [0.26, -0.64, -2.77], "O120": [-0.3, 1.97, 1.81], "Si26": [1.36, -0.57, 3.45], "Si184": [-1.0, 3.25, -1.56], "Si2": [-3.69, 1.37, 1.07], "Si12": [-0.47, 3.53, 2.35]}}, "other_routes_in_r²SCAN": ["Its top lies 0.04 eV over the given one's."], "run_times": ["r²SCAN relaxation in our DFT code (236 atoms): 60 s on 16 vCPUs (AMD EPYC).", "r²SCAN single point with a search for lower states in our DFT code, 4 runs (236 atoms): 93 to 140 s each on 16 vCPUs (AMD EPYC, Intel Xeon).", "sketches of the reaction's routes from a model of springs: 5 s on 2 vCPUs (AMD EPYC).", "searches for saddles and their ends with a learned potential, and not DFT (236 atoms): 18 s on one shared H100.", "r²SCAN single point in our DFT code, 3 runs (236 atoms): 30 to 76 s each on 16 vCPUs (AMD EPYC, Intel Xeon).", "r²SCAN relaxation of a reaction's end in our DFT code, 6 runs (236 atoms): 52 to 261 s each on 16 vCPUs (AMD EPYC, AMD EPYC 9755, Intel Xeon).", "r²SCAN elastic band in our DFT code, 2 runs (236 atoms): 700 to 1,170 s each on 16 vCPUs (AMD EPYC, Intel Xeon).", "HSE06 relaxation in our DFT code (236 atoms): 245 s on 16 vCPUs (AMD EPYC).", "HSE06 single point with a search for lower states in our DFT code (236 atoms): 29 s on one H200.", "HSE06 relaxation of a reaction's end in our DFT code, 2 runs (236 atoms): 219 to 397 s each on 16 vCPUs (AMD EPYC, Intel Xeon).", "HSE06 elastic band in our DFT code (236 atoms): 1,439 s on 32 vCPUs (AMD EPYC).", "HSE06 single point with a search for lower states in our DFT code, 3 runs (236 atoms): 507 to 1,429 s each on 32 vCPUs (AMD EPYC, Intel Xeon).", "HISS single point with a search for lower states in our DFT code, 3 runs (236 atoms): 425 to 578 s each on 32 vCPUs (AMD EPYC).", "HISS single point with a search for lower states in our DFT code (236 atoms): 48 s on one H200.", "r²SCAN displacements of hydrogen in our DFT code, 3 runs (236 atoms): 142 to 206 s each on 16 vCPUs (AMD EPYC, Intel Xeon)."]}